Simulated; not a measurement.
{"formula": "ErPO4", "space_group": "I4_1/amd", "property": "point defect", "of": {"defect": "S on O's site"}, "method": {"name": "r²SCAN supercell at one k-point, searched from several starting structures in PBEsol, relaxed in VASP, given its energies by single points in our DFT code, corrected for its size, and set against HSE06's band edges", "program": "VASP 6.6.1 for the supercells' structures, with our DFT code for their energies, our DFT code for the band edges and the permittivity, and pydefect 0.10.1 for the correction", "known_error": "This sort of defect wasn't checked systematically, but donors' levels deeper than 0.1 eV were 0.4 eV from measured ones on average, and anion vacancies' 0.6 eV; formation energies were 0.5 eV off for Schottky and Frenkel pairs, nearly all in halides, and a like calculation of neutral oxygen vacancies was 0.8 eV off. All those tests but the oxygen vacancies' had VASP's energies for the supercells, and not our DFT code's. The cells weren't relaxed again in our DFT code, which would usually change the energies only slightly. A capture's relaxation and emission peak are more sensitive to that."}, "notes": ["Charges from +4 to −2 were calculated, in a supercell of 72 atoms whose images lie 9.7 Å apart. There, at one mean-value k-point, away from Γ, VASP relaxed 30 defect structures with PBEsol, and then, with r²SCAN, the best at each charge that the defect held. A relaxation stops, often at its first step in the second functional, once it is predicted to gain under 4 meV more in the first or 8 meV in the second, and that gain is counted. One that runs out of steps may have up to 50 meV left. The size correction (after Kumagai and Oba) uses a static permittivity of 8.0 to 9.2 by axis.", "Aligned by the mean electrostatic potential, HSE06's valence-band top lies 0.82 eV below r²SCAN's, and its conduction-band bottom 0.32 eV above r²SCAN's, whose gap is 6.94 eV with the supercell's settings. The 4f electrons of Er are held in the core, so any band edge, level or trapping that they would bring is left out. Unless it is said below, a deep level stays put while those edges move, so its depth changes by that edge's shift.", "The remaining notes are on the crystal's structure and ground state.", "Er is calculated as trivalent, with its 4f electrons held in the core, so their moment and levels are left out. Its PAW file is pslibrary's, regenerated with an added f projector that was set by agreement with VASP.", "The gap in r²SCAN is usually too narrow, but the 4f levels that are left out, above all Pr's and Tb's, can really lie inside a wide gap, and make the real one narrower still."], "caution": "Some of these results are doubtful; see the notes after them.", "structure": {"origin_choice": 2, "cell": {"a": 6.835, "c": 5.971}, "sites": [["Er", "4a", 0, 0.75, 0.125], ["P", "4b", 0, 0.25, 0.375], ["O", "16h", 0, 0.0741, 0.2138]], "relaxed_in": "r²SCAN", "starting_structure": "a measured one from the Crystallography Open Database"}, "values": {"host_band_gap_eV": 8.09, "stable_charges": null, "transition_levels": [{"charges": "+4/+2", "above_valence_band_eV": 0.02, "below_conduction_band_eV": 8.06}, {"charges": "+2/0", "above_valence_band_eV": null, "below_conduction_band_eV": null}, {"charges": "0/-2", "above_valence_band_eV": 6.25, "below_conduction_band_eV": 1.83}], "formation_energy_with_fermi_level_at_valence_band_top_eV": {"+4": null, "+3": -0.73, "+2": null, "+1": 0.51, "0": 2.07, "-1": 9.18, "-2": 14.58}, "formation_energy_with_fermi_level_in_mid_gap_eV": 2.07, "growth_for_these_energies": {"favours_the_defect": "most", "chemical_potentials_from_elements_at_0_K_eV": {"S": 0.0, "O": -3.19}, "in_equilibrium_with": ["solid ErPS₄ (structure by analogy)"]}}, "ground_state": {"method": "r²SCAN", "program": "our DFT code", "energy_above_hull_meV_per_atom": 0, "magnetic_order_without_4f_moments": "none"}, "notes_on_the_results": {"notes": ["The formation energies and levels are from single points in our DFT code with r²SCAN, at the same k-point, on the structures that VASP relaxed: the perfect cell's and the defect's at charges of +4, +3, +2, +1, 0, −1 and −2. The elements' energies are our DFT code's too, as the chemical potentials are. The structures, the spins, the orbitals that decide which states count and the relaxation that follows a capture are VASP's. So are r²SCAN's own gap and band edges above, and the energy by which the perfect crystal traps a carrier, which therefore compares only roughly with the energies here. Our DFT code holds the 4f electrons of Er in the core too, with an f projector that was set by agreement with VASP.", "The level (+4/+2) takes more than one electron at once (negative U), and there the charge +3 lies 0.34 eV higher. A charge between +2 and 0 may be stable too. The level (0/−2) takes more than one electron at once (negative U), and there the charge −1 lies 0.86 eV higher.", "At a charge of 0, it has 1 P at 1.95 Å and 2 Er at 2.48 to 2.59 Å, where O had 1 P at 1.54 Å and 2 Er at 2.28 to 2.35 Å, and lies 0.4 Å off the site. At a charge of +2, it has 1 O at 1.70 Å, where O had 1 P at 1.54 Å and 2 Er at 2.28 to 2.35 Å (of which 2 Er are now 2.72 to 2.78 Å away and 1 P is now 2.10 Å away), and lies 1.0 Å off the site. At a charge of −2, it has 2 Er at 2.42 to 2.50 Å, 3 O at 2.76 to 2.83 Å and 1 P at 2.77 Å, where O had 1 P at 1.54 Å, 2 Er at 2.28 to 2.35 Å and 3 O at 2.40 to 2.57 Å, and lies 0.3 Å off the site, and one P atom has moved 1.3 Å away from the defect's site. At a charge of +4, it has 2 O at 1.63 Å, where O had 1 P at 1.54 Å and 2 Er at 2.28 to 2.35 Å (of which 2 Er are now 2.73 to 3.28 Å away and 1 P is now 2.30 Å away), and lies 1.3 Å off the site.", "That near the valence-band top, and at so high a charge, (+4/+2) may not lie in the gap at all, given the error of the correction for the cell's size.", "O₂ is taken as no richer than at 1000 K and 1 bar, and all else is at 0 K. With the Fermi level near enough to the valence-band top, or less than 0.80 eV below the conduction-band bottom, its energy is below zero, so it would form until it had pushed the Fermi level back.", "The size correction reaches 4.2 eV, so the energy at a charge of +4 and +3 is less sure. The level (+4/+2) lies inside r²SCAN's own valence band, and would leave the gap if it moved with that edge to HSE06's. By this method, the last hole at a charge of +4 is bound hardly more deeply, if at all, than one that traps itself in the perfect crystal, which gains 0.52 eV with its self-interaction avoided. So it may belong or pass to the host, and that charge may not be stable. No charge more positive than +4 was calculated, though it may reach one, so a level may be missing, and the formation energy too high. An electron that might trap itself beside it wasn't sought. Only the nearest neighbours are listed, so longer bonds may be left out. HSE06 often makes so wide a gap too narrow, by a few tenths of an eV or, in the widest, by over 2 eV, so levels may lie further from one edge or both than is given, and one just inside the true gap may be missed. The edges' error also passes into the formation energies of charged states, and of those with a shallow or localised carrier.", "With two or more holes, this defect may have a lower structure than the search found, since the atoms around it can then bond or move in more ways than were tried. So the values that this is likeliest to change aren't given, and the others are for the structures that were found.", "The remaining notes are on the crystal's structure and ground state.", "Learned potentials relaxed some other structures of this formula and put them higher, and DFT didn't calculate them, so one may still be lower."]}, "run_times": {"this_property": ["Our DFT code, r²SCAN single point (12 atoms, 4×4×4 k-mesh): 5 s on 4 vCPUs (Intel Xeon 6975P-C).", "Our DFT code, r²SCAN single point, 8 runs (72 atoms, 1 k-point): from 15 s to 74 s (spin-polarised, charged cell) on 16 vCPUs (Intel Xeon), summing to 4.7 min.", "Our DFT code, HSE06 single point with band energies (12 atoms, 32 k-points, bands at 1 k-point): 18 s on 16 vCPUs (AMD EPYC).", "Our DFT code, r²SCAN single point with band energies (12 atoms, 5×5×5 k-mesh, bands at 4 k-points): 6 s on 4 vCPUs (AMD EPYC).", "Our DFT code, r²SCAN DFPT Γ-point phonons, permittivity and Born charges with their ground state (12 atoms, 4×4×4 k-mesh): 47 s on 16 vCPUs (AMD EPYC).", "pydefect, finite-size charge corrections, 34 runs: 2 to 3 s each on 4 vCPUs (AMD EPYC), summing to 74 s.", "Its runs, timed or not, include those on the perfect crystal, and any on an element, but not those behind its hull of competing phases."]}}